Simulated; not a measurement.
{"material": "amorphous Nb₆₁Si₂₆Zr₁₃ oxide", "nominal_atomic_percent": {"Nb": 18.46, "O": 69.74, "Si": 7.87, "Zr": 3.93}, "how_its_cells_were_made": "The learned potential PET-MAD-S 1.6 cooled 6 melts of about 99 atoms (starting temperature 3500 to 4400 K) at 77 to 97 K/ps, with its pressure corrected to DFT's, to 45% of their starting temperature, and then to 300 K in a few ps. VASP, in r²SCAN+rVV10 without spin, then relaxed each glass's atoms and volume at 0 K. Springs kept the hot anions from pairing. So fast a quench leaves more disorder than a real glass has, and the composition may really crystallise or unmix.", "cell": "Number 3 of 6. One cell's values scatter about the glass's.", "atoms_in_the_cell": {"Nb": 18, "O": 67, "Si": 7, "Zr": 4}, "structure": {"method": "A learned potential's quench, last relaxed in r²SCAN+rVV10 by our DFT code.", "cubic_cell_side_angstrom": 11.077, "positions_angstrom": {"Nb": [[3.7, 6.05, 4.38], [10.67, 0.41, 8.26], [2.42, 5.44, 9.39], [4.14, 9.26, 6.34], [9.47, 8.11, 6.97], [8.98, 5.78, 2.48], [4.86, 2.8, 4.34], [8.34, 4.18, 5.2], [6.62, 2.37, 10.26], [6.1, 7.7, 8.24], [10.95, 1.28, 0.87], [2.95, 1.1, 6.96], [10.67, 4.14, 7.56], [0.48, 2.27, 4.37], [2.97, 2.22, 10.43], [0.49, 9.88, 4.54], [8.9, 9.48, 1.89], [3.2, 10.72, 3.54]], "O": [[5.57, 10.73, 0.03], [1.36, 4.85, 7.57], [1.85, 7.07, 8.57], [4.47, 4.4, 3.49], [2.65, 10.53, 5.6], [1.3, 3.59, 3.32], [4.23, 8.27, 7.93], [9.26, 5.15, 0.72], [6.19, 5.99, 7.48], [1.75, 2.05, 5.69], [3.2, 6.3, 10.89], [10.48, 6.47, 6.98], [7.9, 3.74, 10.04], [6.0, 8.68, 6.29], [8.76, 4.28, 7.01], [5.28, 7.05, 3.96], [3.13, 0.29, 10.36], [1.27, 0.49, 3.64], [3.92, 5.11, 5.92], [1.9, 3.84, 10.34], [11.08, 2.47, 8.07], [8.55, 3.86, 3.12], [3.62, 1.52, 3.7], [10.43, 0.42, 5.41], [10.79, 0.53, 10.07], [10.23, 4.73, 9.35], [4.37, 2.42, 6.19], [4.82, 9.99, 4.42], [2.54, 5.95, 2.8], [1.38, 0.23, 7.72], [7.07, 6.03, 2.25], [10.29, 1.79, 2.66], [3.67, 10.53, 1.74], [3.12, 7.72, 5.58], [4.7, 2.61, 10.94], [6.99, 8.61, 2.79], [10.08, 2.77, 0.11], [3.94, 4.9, 8.64], [9.05, 1.15, 7.48], [8.54, 2.14, 4.94], [6.25, 1.91, 3.6], [1.55, 5.66, 4.96], [7.28, 2.13, 1.0], [6.6, 9.44, 9.02], [6.45, 3.94, 5.43], [7.96, 9.7, 0.24], [3.71, 8.85, 10.74], [10.32, 10.57, 1.25], [5.92, 2.87, 8.57], [8.66, 5.87, 4.52], [4.98, 7.46, 1.43], [10.88, 5.7, 2.89], [10.22, 9.37, 3.53], [4.32, 10.92, 7.35], [1.64, 1.68, 0.83], [10.6, 3.55, 5.44], [7.63, 11.0, 5.73], [10.06, 9.69, 7.92], [3.01, 2.17, 8.54], [1.96, 9.22, 3.5], [0.41, 8.59, 5.96], [8.07, 10.83, 3.03], [8.55, 8.48, 5.44], [5.57, 7.08, 9.97], [7.43, 0.75, 9.75], [8.11, 7.6, 8.06], [9.23, 7.64, 1.91]], "Si": [[4.37, 7.4, 11.02], [6.1, 7.25, 2.56], [8.89, 0.88, 5.9], [9.38, 4.11, 10.58], [1.21, 5.24, 3.42], [6.92, 10.36, 10.26], [4.01, 10.35, 0.15]], "Zr": [[8.09, 1.88, 2.76], [1.4, 6.85, 6.65], [6.94, 9.55, 4.65], [5.31, 4.22, 7.25]]}}, "density": {"method": "The volume that VASP's r²SCAN+rVV10 gave after the learned potential's quench.", "known_error": "It was 4% from the measured density (root mean square) in 45 oxide glasses and dense films.", "g_per_cm3": 4.04}, "thermal_conductivity": {"method": "Calculated by the harmonic theory of Allen and Feldman, in r²SCAN+rVV10 without spin, by our plane-wave PAW DFT code. That relaxed the cell's atoms again at its volume, to 0.003 eV/Å, and found its force constants by perturbation theory, at 500 eV and Γ. They were interpolated to 4×4×4 wavevectors, with the long-ranged forces of the Born charges. A mode's diffusivity sums its couplings to the others by the heat flux, and we gave that sum's delta function a Gaussian's standard deviation of 1.2 meV, which is four spacings of the lower half of the modes. The modes have Bose–Einstein statistics, and the structure is frozen at every temperature. Anharmonicity, the long free paths of sound waves, any electrons' heat and a film's interfaces are left out.", "known_error": "It usually reads low, and it failed its check on films. For about 55 bulk oxide glasses at room temperature, it gave a median 0.8 of the measured value, and 0.65 to 1.1 for eight in ten. About a quarter of those were measured as diffusivities, which we multiplied by our own heat capacities. For 19 oxide and nitride films the median was 0.8 too, but that range was 0.5 to 1.6, and it predicted the changes between one laboratory's films no better than assuming none. In–Zn and In–Ga–Zn oxides read 0.45 to 0.75, and no oxide of Hf or Zr could be checked. Other temperatures are nearly unchecked, and the cold values can be much lower still, as Si₃N₄'s was at 100 K.", "at_300_k_w_per_m_k": 0.834, "along_x_y_and_z_at_300_k_w_per_m_k": [0.86, 0.832, 0.81], "by_temperature_w_per_m_k": {"100 K": 0.434, "150 K": 0.588, "200 K": 0.696, "250 K": 0.775, "300 K": 0.834, "400 K": 0.912, "500 K": 0.959, "600 K": 0.988}}, "dielectric_response": {"method": "Perturbation theory in r²SCAN+rVV10 by our DFT code, on a shifted 2×2×2 mesh, with the ions' part from the harmonic modes at Γ. One soft mode can dominate that part in a cell.", "known_error": "These weren't themselves checked against measurements. In 356 oxide cells both constants were a median 2% above those of a method in VASP, whose static constant erred by about 25% against measured oxides. That one was 1.6 to 1.8 times too high for five of nine films with much La or Zr, and only 0.4 to 0.6 of the four highest measured constants, those of Nb₂O₅, SrTa₂O₆, LaLuO₃ and a bismuth borate.", "electronic_dielectric_constant": 4.02, "static_dielectric_constant": 21.7, "mean_born_charges_e": {"Nb": 6.05, "O": -2.38, "Si": 4.08, "Zr": 5.58}}, "run_times": ["r²SCAN+rVV10 relaxation, perturbation theory with a field and Allen–Feldman sums in our DFT code (96 atoms): 499 s on 16 vCPUs (AMD EPYC)."]}